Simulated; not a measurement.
{"formula": "NaPbVO5", "space_group": "C2/c", "property": "effective masses", "method": {"name": "r²SCAN without spin–orbit coupling or phonons, as the bare bands' conductivity masses, averaged over each edge's carriers at 300 K", "program": "The DFT code and BoltzTraP2 26.3.1", "known_error": "In our tests against HSE06 with spin–orbit coupling, r²SCAN's mean masses were 8% off for the electrons of 12 semiconductors and 13% off for the holes of nine, which were mostly too light."}, "notes": ["A carrier's mass is the harmonic mean over directions.", "The distance to the next band is the least at one k-point, among the states within 0.1 eV of the edge.", "Coordinates of k are in the reciprocal axes of the conventional cell.", "The remaining notes are on the crystal's structure and ground state.", "The gap in r²SCAN is typically 20 to 30% too narrow, by our tests."], "caution": "Some of these results are doubtful; see the notes after them.", "values": {"electron_mass_mₑ": 0.94, "electron_masses_by_direction_mₑ": {"at 2° from c": 0.57, "along b": 1.1, "at 2° from the normal to the bc plane": 2.0}, "electron_density_of_states_mass_mₑ": 1.1, "effective_density_of_conduction_states_at_300_K_per_cm3": 2.7e+19, "conduction_bottom_at": "zone-boundary point k = (0, 1, 0)", "distance_to_the_next_conduction_band_eV": 1.9, "hole_mass_mₑ": 3.0, "hole_masses_by_direction_mₑ": {"at 2° from c": 1.6, "along b": 3.9, "at 2° from the normal to the bc plane": 7.1}, "hole_density_of_states_mass_mₑ": 3.2, "effective_density_of_valence_states_at_300_K_per_cm3": 1.4e+20, "valence_top_at": "Γ", "distance_to_the_next_valence_band_eV": 0.12}, "structure": {"cell": {"a": 7.06, "b": 9.318, "c": 7.397, "beta": 112.87}, "sites": [["Na", "4e", 0, 0.3375, 0.25], ["Pb", "4a", 0, 0, 0], ["V", "4e", 0, 0.6779, 0.25], ["O", "4e", 0, 0.0945, 0.25], ["O", "8f", 0.1146, 0.2135, 0.635], ["O", "8f", 0.1748, 0.4329, 0.9173]], "relaxed_in": "r²SCAN", "starting_structure": "a calculated one from the Alexandria database"}, "ground_state": {"method": "r²SCAN", "program": "dft", "energy_above_hull_meV_per_atom": 18, "magnetic_order": "none"}, "notes_on_the_results": {"notes": ["HSE06 puts the valence top at zone-boundary point k = (0, 1, 0), so the holes' masses may differ from these."]}, "run_times": {"this_property": ["r²SCAN single point with band energies, 5 runs (16 atoms, 45 k-points): from 8 s (bands at 88 k-points) to 30 s (bands at 320 k-points) on 16 vCPUs (Intel Xeon), summing to 88 s.", "BoltzTraP2, band interpolation and Boltzmann transport (16 atoms, 7 bands, 547 irreducible k-points): 8 s on 4 vCPUs (Intel Xeon).", "Together these used 24 vCPU-minutes."]}}